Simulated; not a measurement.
{"material": "Ru₂B₃ on ZnO(000-1)", "family": "contacts to zinc oxide and gallium oxide", "design": {"semiconductor": "ZnO", "face": "(000-1)", "contact": "Ru2B3"}, "name": "Ru₂B₃ on ZnO(000-1)", "semiconductor": "ZnO", "semiconductor_face": "(000-1)", "contact": "Ru2B3", "contact_structure": "relaxed from COD 1510952", "contact_space_group": "P6_3/mmc", "spin": "none, so any magnetic order is left out", "terminating_element": null, "segregated_element": null, "method": "Periodic cells of alternating semiconductor and contact, each with two interfaces and its own orientation of the contact, which takes the strain. The learned potential PET-MAD chose each cell's endings and arrangement. Our DFT code then relaxed all but the semiconductor's middle in r²SCAN (PAW, 480 eV). A barrier joins r²SCAN's Fermi level to the bulk's HSE06 band edges through the electrostatic potential in that middle, with spin–orbit coupling in the valence edge. It is the named face's, and the interface energy is the mean of that face's and the opposite one's. The interface energy is against the bulk semiconductor and the strained contact, whose strain energy is the learned potential's, at the chemical potentials given, which are in the middle of any range that is left free, and against the pure element for any added atoms. That with no reservoir has each cell at the potentials that favour it least, of those that the two crystals allow. A relaxation has settled once its forces are under 0.12 eV/Å and the next step promises under 0.03 eV, or once they are under 0.35 eV/Å and two steps have gained under 0.03 eV.", "check_against_measurements": {"summary": "This method failed its comparison with measurements on such contacts. Against published electron barriers of 28 contacts on ZnO and β-Ga₂O₃, it was 0.57 eV off (root mean square), and 0.28 eV too low on average. The difference between two contacts was 0.75 eV off, which is worse than the 0.25 eV of predicting none, as it makes barriers vary with the metal far more than measured ones do. Compounds and interface energies are unchecked. That comparison came before the search was made to favour stoichiometric faces, and a rerun of most of its cases was still worse than predicting none. The calculated gaps of ZnO and β-Ga₂O₃ are only 2.50 and 4.19 eV, against a measured 3.35 (as quoted in Allen's thesis, University of Canterbury, 2008) and 4.88 (as quoted by Mock et al., Physical Review B 96, 245205, 2017), so hole barriers are probably too low. So these values are this method's, and aren't known to be a real contact's.", "properties": {}}, "notes": ["with one cell, the barrier is that of the arrangement found, and another search could give a different one", "on this polar face the barrier is rough, as the potential's slope in the semiconductor's middle is followed in a straight line to the face", "every interface is clean and at 0 K; the search lets the outer 3 to 4 Å of each crystal mix, which for a reactive metal can take up most or all of the contact, as that may be only 11 Å thick", "the search is short and can miss the lowest arrangement, and the barriers have no image lowering or band bending", "the k-mesh is shifted to leave out the zone's centre, so states at a band's very edge aren't sampled; a negative barrier means that the Fermi level lies in the band, and its size is rough", "VASP supplied the band edges' small steps from the k-mesh to the true extrema, and the spin–orbit shift", "in choosing the cells, any more or less O than a stoichiometric face has was priced at whichever end of the semiconductor's range of chemical potentials favours it least", "the search could add or remove outer atoms, so the element that meets the contact needn't be the one that usually ends this face"], "caution": "Some of these results are doubtful; see the notes after them.", "electron_barrier_eV": -0.1, "hole_barrier_eV": 2.6, "hse06_band_gap_eV": 2.5, "interface_energy_J_per_m2": 1.54, "interface_energy_with_no_reservoir_J_per_m2": 1.67, "values_are": "means over the cells", "cells_without_a_result": 0, "barrier_standard_error_eV": 0.27, "barrier_standard_error_is": "from the 0.27 eV by which such a contact's cells usually scatter", "chemical_potentials_against_the_elements_eV": {"Zn": -1.64, "O": -1.64, "Ru": -0.45, "B": -0.3}, "cells": [{"contact_face": "(0001)", "contact_strains_percent": [-1.8, -1.8], "area_angstrom2": 63.6, "formula": "B91O63Ru63Zn63", "electron_barrier_eV": -0.1, "hole_barrier_eV": 2.6, "interface_energy_J_per_m2": 1.54, "rough_electron_barrier_at_the_opposite_face_eV": 0.17, "k_mesh": [4, 4, 1], "largest_force_eV_per_angstrom": 0.118, "relaxation_settled": true, "thickest_mixed_layer_angstrom": 1.1, "contact_atoms": 154, "contact_atoms_over_3.6_angstrom_from_the_semiconductors": 125, "structure_from_the_learned_potential": {"lattice_angstrom": [[6.478, 5.61, 0.0], [-8.097, 2.805, 0.0], [-1.095, 3.229, 46.499]], "species": ["B", "B", "B", "B", "B", "B", "B", "B", "B", "B", "B", "B", "B", "B", "B", "B", "B", "B", "Ru", "Ru", "Ru", "Ru", "Ru", "Ru", "Ru", "Ru", "Ru", "B", "Zn", "Zn", "Zn", "Zn", "Zn", "Zn", "Zn", "O", "B", "O", "O", "O", "O", "O", "O", "Zn", "Zn", "Zn", "Zn", "Zn", "Zn", "Zn", "O", "O", "O", "O", "O", "O", "O", "Zn", "Zn", "Zn", "Zn", "Zn", "Zn", "Zn", "O", "O", "O", "O", "O", "O", "O", "Zn", "Zn", "Zn", "Zn", "Zn", "Zn", "Zn", "O", "O", "O", "O", "O", "O", "O", "Zn", "Zn", "Zn", "Zn", "Zn", "Zn", "Zn", "O", "O", "O", "O", "O", "O", "O", "Zn", "Zn", "Zn", "Zn", "Zn", "Zn", "Zn", "O", "O", "O", "O", "O", "O", "O", "Zn", "Zn", "Zn", "Zn", "Zn", "Zn", "Zn", "O", "O", "O", "O", "O", "O", "O", "Zn", "Zn", "Zn", "Zn", "Zn", "Zn", "Zn", "O", "O", "O", "O", "O", "O", "O", "Zn", "Zn", "Zn", "Zn", "Zn", "Zn", "O", "O", "O", "O", "O", "O", "O", "Zn", "B", "B", "B", "B", "B", "B", "B", "B", "Ru", "Ru", "Ru", "Ru", "Ru", "Ru", "Ru", "Ru", "Ru", "B", "B", "B", "B", "B", "B", "B", "B", "B", "Ru", "Ru", "Ru", "Ru", "Ru", "Ru", "Ru", "Ru", "Ru", "B", "B", "B", "B", "B", "B", "B", "B", "B", "B", "B", "B", "B", "B", "B", "B", "B", "B", "Ru", "Ru", "Ru", "Ru", "Ru", "Ru", "Ru", "Ru", "Ru", "B", "B", "B", "B", "B", "B", "B", "B", "B", "Ru", "Ru", "Ru", "Ru", "Ru", "Ru", "Ru", "Ru", "Ru", "B", "B", "B", "B", "B", "B", "B", "B", "B", "B", "B", "B", "B", "B", "B", "B", "B", "B", "Ru", "Ru", "Ru", "Ru", "Ru", "Ru", "Ru", "Ru", "Ru", "B", "B", "B", "B", "B", "B", "B", "B", "B", "Ru", "Ru", "Ru", "Ru", "Ru", "Ru", "Ru", "Ru", "Ru"], "cartesian_positions_angstrom": [[1.096, 2.37, -15.51], [-1.614, 3.318, -15.51], [-6.462, 2.378, -15.505], [-3.77, 1.448, -15.505], [-4.298, 4.248, -15.503], [-2.142, 6.131, -15.503], [3.262, 4.245, -15.503], [0.56, 5.186, -15.494], [-1.062, 0.513, -15.501], [-5.914, 3.924, -14.724], [-0.537, 2.063, -14.718], [3.793, 5.813, -14.722], [-1.062, 4.882, -14.712], [-1.598, 7.694, -14.718], [-3.757, 5.8, -14.717], [1.644, 3.939, -14.708], [-3.23, 3.003, -14.712], [1.097, 6.734, -14.704], [1.086, 2.384, -13.409], [-6.452, 2.374, -13.415], [-2.148, 6.152, -13.409], [3.288, 4.258, -13.412], [-1.086, 0.49, -13.407], [-3.754, 1.433, -13.404], [-4.318, 4.251, -13.392], [-1.578, 3.33, -13.366], [0.544, 5.138, -13.334], [-0.041, 3.602, -11.773], [-2.264, 1.888, -11.274], [2.703, 2.603, -11.265], [-2.621, 4.654, -11.247], [-0.406, 6.392, -11.246], [2.186, 5.455, -11.234], [-4.873, 2.73, -11.161], [4.935, 4.632, -11.121], [0.098, 3.23, -10.454], [0.248, 1.82, -10.194], [-0.898, 1.094, -10.019], [3.205, 4.129, -10.128], [-6.585, 4.17, -10.04], [-1.961, 6.208, -10.1], [1.176, 6.702, -10.091], [-3.232, 3.225, -10.08], [1.591, 6.579, -8.195], [3.246, 3.787, -8.195], [-3.237, 3.707, -8.19], [-1.671, 6.505, -8.181], [-6.447, 3.735, -8.034], [-1.574, 0.935, -8.061], [0.013, 3.777, -7.874], [3.24, 5.678, -7.561], [1.642, 2.837, -7.505], [-1.588, 8.366, -7.511], [-1.596, 2.81, -7.503], [-3.299, 5.57, -7.537], [-0.023, 5.638, -7.512], [-4.852, 2.809, -7.492], [-4.85, 2.804, -5.516], [-3.254, 5.604, -5.557], [-1.632, 2.806, -5.494], [-0.007, 5.64, -5.506], [0.001, -0.017, -5.516], [1.643, 2.811, -5.494], [3.232, 5.621, -5.556], [-6.479, 3.743, -4.92], [3.248, 3.762, -4.919], [-3.241, 3.747, -4.909], [-1.639, 6.535, -4.913], [-1.619, 0.932, -4.926], [0.004, 3.751, -4.932], [1.623, 6.546, -4.914], [-6.478, 3.74, -2.929], [3.239, 3.74, -2.929], [-3.239, 3.74, -2.929], [-1.619, 6.545, -2.929], [-1.619, 0.935, -2.929], [0.0, 3.74, -2.929], [1.619, 6.545, -2.929], [-4.858, 2.805, -2.296], [-3.239, 5.61, -2.296], [-1.619, 2.805, -2.296], [0.0, 5.61, -2.296], [0.0, 0.0, -2.296], [1.619, 2.805, -2.296], [3.239, 5.61, -2.296], [-4.858, 2.805, -0.316], [-3.239, 5.61, -0.316], [-1.619, 2.805, -0.316], [0.0, 5.61, -0.316], [0.0, 0.0, -0.316], [1.619, 2.805, -0.316], [3.239, 5.61, -0.316], [-6.478, 3.74, 0.316], [3.239, 3.74, 0.316], [-3.239, 3.74, 0.316], [-1.619, 6.545, 0.316], [-1.619, 0.935, 0.316], [0.0, 3.74, 0.316], [1.619, 6.545, 0.316], [-6.478, 3.74, 2.296], [3.239, 3.74, 2.296], [-3.239, 3.74, 2.296], [-1.619, 6.545, 2.296], [-1.619, 0.935, 2.296], [0.0, 3.74, 2.296], [1.619, 6.545, 2.296], [-4.858, 2.805, 2.929], [-3.239, 5.61, 2.929], [-1.619, 2.805, 2.929], [0.0, 5.61, 2.929], [0.0, 0.0, 2.929], [1.619, 2.805, 2.929], [3.239, 5.61, 2.929], [-4.86, 2.804, 4.898], [-3.241, 5.602, 4.898], [-1.606, 2.827, 4.891], [-0.0, 5.605, 4.903], [0.015, -0.03, 4.891], [1.623, 2.801, 4.898], [3.209, 5.605, 4.891], [-6.483, 3.739, 5.561], [3.243, 3.739, 5.562], [-3.239, 3.731, 5.562], [-1.628, 6.528, 5.558], [-1.619, 0.932, 5.454], [0.015, 3.736, 5.558], [1.612, 6.555, 5.558], [-1.619, 0.927, 7.371], [-6.509, 3.762, 7.514], [3.282, 3.744, 7.515], [-3.249, 3.689, 7.515], [-1.585, 6.428, 7.529], [0.079, 3.815, 7.53], [1.508, 6.563, 7.529], [-1.57, 2.762, 8.1], [3.245, 5.664, 8.1], [-1.675, 8.383, 8.102], [0.0, 5.602, 8.217], [1.666, 2.818, 8.222], [-4.899, 2.826, 8.223], [-3.243, 5.552, 8.223], [3.121, 6.066, 9.939], [-1.966, 8.071, 9.94], [-1.162, 2.664, 9.94], [2.175, 2.803, 10.148], [-3.511, 5.115, 10.148], [-5.144, 3.272, 10.149], [-1.619, 0.926, 10.904], [0.44, 2.828, 10.985], [-4.29, 1.764, 10.986], [-2.628, 6.606, 10.986], [-6.87, 2.78, 10.983], [2.613, 4.545, 10.984], [-2.219, 3.871, 10.985], [0.006, 5.595, 11.915], [-1.619, 0.923, 12.289], [-6.983, 2.828, 12.32], [-2.214, 3.74, 12.321], [0.423, 2.77, 12.326], [2.714, 4.611, 12.321], [-4.238, 1.774, 12.326], [-2.668, 6.645, 12.326], [-4.86, 4.664, 12.44], [5.952, 5.302, 13.789], [-1.095, 2.487, 13.79], [3.247, 6.206, 13.79], [1.632, 1.556, 13.788], [-3.788, 3.424, 13.789], [3.782, 3.405, 13.79], [0.559, 7.172, 13.832], [1.088, 4.331, 13.834], [-1.638, 5.295, 13.834], [0.002, 5.602, 15.133], [-6.986, 2.8, 15.164], [-4.318, 1.859, 15.164], [0.54, 2.799, 15.164], [-2.176, 3.755, 15.165], [-2.693, 6.537, 15.165], [2.691, 4.642, 15.166], [-1.618, 0.927, 15.169], [-4.857, 4.667, 15.185], [0.544, 7.153, 16.672], [5.946, 5.289, 16.659], [-1.614, 5.29, 16.673], [3.241, 6.217, 16.66], [3.783, 3.416, 16.664], [-3.778, 3.416, 16.664], [1.078, 4.353, 16.672], [1.622, 1.549, 16.664], [-1.081, 2.485, 16.659], [0.003, 5.6, 18.067], [-2.694, 6.538, 18.061], [-2.157, 3.732, 18.061], [2.701, 4.664, 18.061], [-4.855, 4.666, 18.062], [-4.314, 1.858, 18.061], [0.54, 2.796, 18.061], [-7.012, 2.795, 18.061], [-1.616, 0.926, 18.056], [0.544, 7.159, 18.854], [5.942, 5.292, 18.848], [-1.615, 5.291, 18.854], [3.244, 6.223, 18.849], [3.784, 3.42, 18.852], [-3.775, 3.419, 18.851], [1.083, 4.355, 18.854], [1.622, 1.551, 18.851], [-1.078, 2.485, 18.849], [0.002, 5.602, 20.269], [-2.697, 6.538, 20.266], [-2.158, 3.732, 20.266], [2.702, 4.667, 20.266], [-4.856, 4.667, 20.265], [-4.315, 1.862, 20.266], [0.541, 2.797, 20.266], [-7.015, 2.798, 20.266], [-1.617, 0.927, 20.263], [0.542, 7.164, 21.688], [5.94, 5.294, 21.686], [-1.618, 5.293, 21.688], [3.241, 6.228, 21.686], [3.78, 3.423, 21.687], [-3.777, 3.423, 21.687], [1.082, 4.358, 21.688], [1.621, 1.553, 21.687], [-1.079, 2.488, 21.686], [-0.002, 5.605, 23.11], [-2.701, 6.54, 23.109], [-2.161, 3.735, 23.109], [2.697, 4.67, 23.109], [-4.86, 4.67, 23.109], [-4.32, 1.865, 23.109], [0.538, 2.8, 23.109], [-7.019, 2.8, 23.11], [-1.621, 0.93, 23.108], [0.537, 7.164, 24.526], [5.935, 5.294, 24.526], [-1.623, 5.294, 24.525], [3.236, 6.229, 24.525], [3.775, 3.424, 24.524], [-3.782, 3.424, 24.525], [1.076, 4.359, 24.525], [1.616, 1.554, 24.525], [-1.083, 2.489, 24.524], [-0.003, 5.605, 25.305], [-2.702, 6.54, 25.305], [-2.163, 3.736, 25.304], [2.696, 4.67, 25.304], [-4.862, 4.67, 25.304], [-4.322, 1.865, 25.305], [0.537, 2.8, 25.304], [-7.02, 2.8, 25.306], [-1.622, 0.93, 25.304], [0.537, 7.163, 26.722], [5.935, 5.294, 26.721], [-1.623, 5.294, 26.719], [3.236, 6.228, 26.719], [3.775, 3.424, 26.718], [-3.782, 3.424, 26.719], [1.076, 4.358, 26.718], [1.616, 1.553, 26.72], [-1.083, 2.489, 26.718], [-0.001, 5.609, 28.148], [-2.699, 6.545, 28.147], [-2.161, 3.739, 28.146], [2.698, 4.673, 28.144], [-4.86, 4.671, 28.146], [-4.319, 1.868, 28.149], [0.539, 2.802, 28.145], [-7.017, 2.801, 28.15], [-1.619, 0.934, 28.147], [0.541, 7.163, 29.576], [5.938, 5.298, 29.573], [-1.622, 5.296, 29.568], [3.241, 6.23, 29.568], [3.776, 3.425, 29.562], [-3.779, 3.425, 29.57], [1.081, 4.358, 29.564], [1.617, 1.554, 29.569], [-1.08, 2.494, 29.565]]}, "structure_relaxed_in_r2scan": {"lattice_angstrom": [[6.478, 5.61, 0.0], [-8.097, 2.805, 0.0], [-1.119, 3.219, 46.523]], "species": ["B", "B", "B", "B", "B", "B", "B", "B", "B", "B", "B", "B", "B", "B", "B", "B", "B", "B", "Ru", "Ru", "Ru", "Ru", "Ru", "Ru", "Ru", "Ru", "Ru", "B", "Zn", "Zn", "Zn", "Zn", "Zn", "Zn", "Zn", "O", "B", "O", "O", "O", "O", "O", "O", "Zn", "Zn", "Zn", "Zn", "Zn", "Zn", "Zn", "O", "O", "O", "O", "O", "O", "O", "Zn", "Zn", "Zn", "Zn", "Zn", "Zn", "Zn", "O", "O", "O", "O", "O", "O", "O", "Zn", "Zn", "Zn", "Zn", "Zn", "Zn", "Zn", "O", "O", "O", "O", "O", "O", "O", "Zn", "Zn", "Zn", "Zn", "Zn", "Zn", "Zn", "O", "O", "O", "O", "O", "O", "O", "Zn", "Zn", "Zn", "Zn", "Zn", "Zn", "Zn", "O", "O", "O", "O", "O", "O", "O", "Zn", "Zn", "Zn", "Zn", "Zn", "Zn", "Zn", "O", "O", "O", "O", "O", "O", "O", "Zn", "Zn", "Zn", "Zn", "Zn", "Zn", "Zn", "O", "O", "O", "O", "O", "O", "O", "Zn", "Zn", "Zn", "Zn", "Zn", "Zn", "O", "O", "O", "O", "O", "O", "O", "Zn", "B", "B", "B", "B", "B", "B", "B", "B", "Ru", "Ru", "Ru", "Ru", "Ru", "Ru", "Ru", "Ru", "Ru", "B", "B", "B", "B", "B", "B", "B", "B", "B", "Ru", "Ru", "Ru", "Ru", "Ru", "Ru", "Ru", "Ru", "Ru", "B", "B", "B", "B", "B", "B", "B", "B", "B", "B", "B", "B", "B", "B", "B", "B", "B", "B", "Ru", "Ru", "Ru", "Ru", "Ru", "Ru", "Ru", "Ru", "Ru", "B", "B", "B", "B", "B", "B", "B", "B", "B", "Ru", "Ru", "Ru", "Ru", "Ru", "Ru", "Ru", "Ru", "Ru", "B", "B", "B", "B", "B", "B", "B", "B", "B", "B", "B", "B", "B", "B", "B", "B", "B", "B", "Ru", "Ru", "Ru", "Ru", "Ru", "Ru", "Ru", "Ru", "Ru", "B", "B", "B", "B", "B", "B", "B", "B", "B", "Ru", "Ru", "Ru", "Ru", "Ru", "Ru", "Ru", "Ru", "Ru"], "cartesian_positions_angstrom": [[1.121, 2.376, -15.55], [-1.586, 3.327, -15.527], [-6.416, 2.394, -15.527], [-3.749, 1.47, -15.529], [-4.279, 4.243, -15.511], [-2.112, 6.13, -15.521], [3.282, 4.247, -15.522], [0.572, 5.193, -15.52], [-1.027, 0.528, -15.531], [-5.915, 3.958, -14.755], [-0.499, 2.076, -14.769], [3.811, 5.837, -14.77], [-1.05, 4.885, -14.735], [-1.546, 7.706, -14.774], [-3.732, 5.786, -14.752], [1.651, 3.943, -14.758], [-3.195, 3.015, -14.731], [1.116, 6.722, -14.733], [1.095, 2.451, -13.421], [-6.397, 2.372, -13.424], [-2.129, 6.21, -13.419], [3.322, 4.274, -13.433], [-1.064, 0.471, -13.434], [-3.713, 1.43, -13.416], [-4.315, 4.26, -13.388], [-1.5, 3.311, -13.386], [0.565, 5.111, -13.358], [0.086, 3.537, -11.744], [-2.298, 1.938, -11.281], [2.606, 2.566, -11.28], [-2.624, 4.653, -11.262], [-0.398, 6.421, -11.253], [2.182, 5.498, -11.246], [-4.882, 2.726, -11.153], [4.996, 4.606, -11.115], [0.064, 3.202, -10.345], [0.206, 1.773, -10.159], [-0.958, 1.047, -10.037], [3.212, 4.118, -10.195], [-6.637, 4.104, -9.98], [-1.939, 6.159, -10.077], [1.165, 6.707, -10.053], [-3.268, 3.248, -10.054], [1.58, 6.583, -8.183], [3.234, 3.782, -8.26], [-3.244, 3.716, -8.185], [-1.67, 6.493, -8.19], [-6.452, 3.723, -8.022], [-1.589, 0.927, -8.081], [0.008, 3.77, -8.058], [3.232, 5.664, -7.56], [1.629, 2.85, -7.519], [-1.606, 8.355, -7.492], [-1.586, 2.81, -7.511], [-3.32, 5.579, -7.527], [-0.03, 5.604, -7.507], [-4.857, 2.809, -7.455], [-4.852, 2.804, -5.499], [-3.261, 5.606, -5.564], [-1.62, 2.81, -5.525], [-0.012, 5.617, -5.53], [-0.003, -0.018, -5.516], [1.632, 2.824, -5.533], [3.229, 5.617, -5.57], [-6.486, 3.752, -4.907], [3.24, 3.76, -4.905], [-3.232, 3.745, -4.896], [-1.638, 6.529, -4.901], [-1.627, 0.934, -4.914], [0.003, 3.743, -4.905], [1.614, 6.537, -4.902], [-6.478, 3.74, -2.929], [3.239, 3.74, -2.929], [-3.239, 3.74, -2.929], [-1.619, 6.545, -2.929], [-1.619, 0.935, -2.929], [0.0, 3.74, -2.929], [1.619, 6.545, -2.929], [-4.858, 2.805, -2.296], [-3.239, 5.61, -2.296], [-1.619, 2.805, -2.296], [0.0, 5.61, -2.296], [0.0, 0.0, -2.296], [1.619, 2.805, -2.296], [3.239, 5.61, -2.296], [-4.858, 2.805, -0.316], [-3.239, 5.61, -0.316], [-1.619, 2.805, -0.316], [0.0, 5.61, -0.316], [0.0, 0.0, -0.316], [1.619, 2.805, -0.316], [3.239, 5.61, -0.316], [-6.478, 3.74, 0.316], [3.239, 3.74, 0.316], [-3.239, 3.74, 0.316], [-1.619, 6.545, 0.316], [-1.619, 0.935, 0.316], [0.0, 3.74, 0.316], [1.619, 6.545, 0.316], [-6.478, 3.74, 2.296], [3.239, 3.74, 2.296], [-3.239, 3.74, 2.296], [-1.619, 6.545, 2.296], [-1.619, 0.935, 2.296], [0.0, 3.74, 2.296], [1.619, 6.545, 2.296], [-4.858, 2.805, 2.929], [-3.239, 5.61, 2.929], [-1.619, 2.805, 2.929], [0.0, 5.61, 2.929], [0.0, 0.0, 2.929], [1.619, 2.805, 2.929], [3.239, 5.61, 2.929], [-4.862, 2.807, 4.907], [-3.241, 5.603, 4.907], [-1.607, 2.828, 4.897], [-0.0, 5.608, 4.911], [0.015, -0.025, 4.897], [1.624, 2.804, 4.907], [3.211, 5.607, 4.897], [-6.484, 3.741, 5.549], [3.244, 3.742, 5.549], [-3.238, 3.731, 5.549], [-1.627, 6.532, 5.539], [-1.62, 0.934, 5.446], [0.013, 3.737, 5.54], [1.614, 6.556, 5.54], [-1.62, 0.932, 7.374], [-6.504, 3.766, 7.521], [3.276, 3.744, 7.521], [-3.251, 3.7, 7.52], [-1.589, 6.445, 7.531], [0.068, 3.811, 7.532], [1.52, 6.564, 7.532], [-1.575, 2.768, 8.086], [3.245, 5.662, 8.087], [-1.671, 8.389, 8.086], [-0.0, 5.607, 8.171], [1.654, 2.824, 8.182], [-4.895, 2.82, 8.182], [-3.237, 5.566, 8.181], [3.14, 6.064, 9.94], [-1.968, 8.095, 9.939], [-1.175, 2.656, 9.94], [2.183, 2.808, 10.134], [-3.516, 5.114, 10.132], [-5.147, 3.286, 10.133], [-1.619, 0.93, 10.882], [0.448, 2.829, 10.936], [-4.296, 1.774, 10.938], [-2.63, 6.604, 10.937], [-6.86, 2.775, 10.941], [2.596, 4.548, 10.943], [-2.217, 3.885, 10.942], [-0.004, 5.603, 11.958], [-1.615, 0.931, 12.277], [-6.939, 2.785, 12.292], [-2.186, 3.807, 12.292], [0.42, 2.847, 12.289], [2.65, 4.615, 12.293], [-4.292, 1.74, 12.29], [-2.601, 6.622, 12.289], [-4.86, 4.672, 12.433], [5.95, 5.3, 13.766], [-1.105, 2.504, 13.766], [3.224, 6.205, 13.767], [1.628, 1.556, 13.776], [-3.799, 3.436, 13.778], [3.763, 3.406, 13.779], [0.56, 7.196, 13.825], [1.084, 4.313, 13.826], [-1.673, 5.302, 13.826], [0.001, 5.606, 15.168], [-6.992, 2.808, 15.206], [-4.313, 1.868, 15.202], [0.541, 2.795, 15.206], [-2.176, 3.752, 15.205], [-2.704, 6.545, 15.204], [2.693, 4.647, 15.206], [-1.618, 0.932, 15.192], [-4.858, 4.671, 15.225], [0.546, 7.155, 16.691], [5.945, 5.297, 16.676], [-1.61, 5.299, 16.692], [3.244, 6.225, 16.676], [3.787, 3.431, 16.681], [-3.773, 3.418, 16.681], [1.077, 4.366, 16.692], [1.618, 1.556, 16.68], [-1.081, 2.494, 16.676], [0.001, 5.606, 18.105], [-2.694, 6.544, 18.097], [-2.158, 3.739, 18.097], [2.698, 4.672, 18.098], [-4.857, 4.671, 18.093], [-4.316, 1.861, 18.098], [0.537, 2.804, 18.095], [-7.014, 2.799, 18.095], [-1.618, 0.932, 18.09], [0.542, 7.165, 18.868], [5.94, 5.297, 18.86], [-1.62, 5.296, 18.869], [3.242, 6.228, 18.861], [3.78, 3.423, 18.862], [-3.779, 3.425, 18.862], [1.08, 4.358, 18.869], [1.621, 1.556, 18.86], [-1.08, 2.49, 18.86], [0.001, 5.607, 20.298], [-2.698, 6.543, 20.295], [-2.159, 3.737, 20.295], [2.701, 4.67, 20.294], [-4.857, 4.672, 20.295], [-4.317, 1.867, 20.295], [0.54, 2.801, 20.294], [-7.016, 2.803, 20.295], [-1.618, 0.932, 20.292], [0.541, 7.166, 21.698], [5.939, 5.296, 21.699], [-1.62, 5.295, 21.699], [3.24, 6.23, 21.696], [3.78, 3.424, 21.698], [-3.778, 3.425, 21.698], [1.081, 4.359, 21.697], [1.622, 1.556, 21.699], [-1.079, 2.49, 21.698], [0.001, 5.608, 23.124], [-2.698, 6.542, 23.124], [-2.159, 3.737, 23.124], [2.7, 4.672, 23.123], [-4.856, 4.672, 23.125], [-4.317, 1.867, 23.125], [0.541, 2.802, 23.123], [-7.015, 2.802, 23.124], [-1.618, 0.932, 23.123], [0.543, 7.166, 24.539], [5.94, 5.296, 24.538], [-1.617, 5.296, 24.537], [3.241, 6.23, 24.539], [3.781, 3.426, 24.538], [-3.776, 3.426, 24.54], [1.082, 4.361, 24.535], [1.622, 1.556, 24.538], [-1.078, 2.491, 24.537], [0.002, 5.608, 25.313], [-2.697, 6.543, 25.312], [-2.158, 3.738, 25.314], [2.702, 4.672, 25.312], [-4.856, 4.672, 25.314], [-4.316, 1.868, 25.315], [0.542, 2.802, 25.312], [-7.015, 2.802, 25.314], [-1.618, 0.933, 25.312], [0.543, 7.167, 26.727], [5.938, 5.298, 26.727], [-1.618, 5.296, 26.722], [3.24, 6.23, 26.727], [3.781, 3.426, 26.725], [-3.779, 3.426, 26.728], [1.082, 4.36, 26.721], [1.621, 1.554, 26.726], [-1.077, 2.491, 26.724], [0.005, 5.605, 28.134], [-2.699, 6.546, 28.136], [-2.155, 3.738, 28.139], [2.702, 4.673, 28.139], [-4.858, 4.673, 28.144], [-4.314, 1.865, 28.147], [0.542, 2.804, 28.139], [-7.016, 2.802, 28.142], [-1.618, 0.936, 28.144], [0.533, 7.162, 29.563], [5.939, 5.294, 29.563], [-1.62, 5.304, 29.548], [3.242, 6.225, 29.567], [3.777, 3.426, 29.557], [-3.775, 3.428, 29.569], [1.084, 4.36, 29.547], [1.617, 1.556, 29.562], [-1.076, 2.493, 29.557]]}}], "notes_on_the_results": {"notes": ["at electron barriers under 0.37 eV the Fermi level is inside r²SCAN's own conduction band, whose electrons may hold the barrier up", "the search could add or remove atoms at the chemical potentials given, as if from a reservoir, and the interface energy includes what that gained; had the two crystals been their only source, with pure elements left over, the same cells would give 1.67 J/m², or less if those elements reacted in turn"]}, "run_times": ["structure search with the learned potential PET-MAD, 2 runs (91 to 280 atoms): 513 to 933 s each on 16 vCPUs (Intel Xeon).", "r²SCAN relaxation in our DFT code (280 atoms): 448 s on 16 vCPUs (Intel Xeon).", "r²SCAN single point in our DFT code (280 atoms): 678 s on 60 vCPUs (AMD EPYC)."]}